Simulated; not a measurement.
{"formula": "RbFeF4", "space_group": "Pbcm", "property": "magnetocrystalline anisotropy and orbital moments", "method": {"name": "r²SCAN with spin–orbit coupling, in the projected form, by second variation, without the spins' canting", "program": "dft", "known_error": "On insulators with first-row d³ or high-spin d⁵ ions in our tests, it missed the measured anisotropy by up to 0.35 meV per magnetic atom. On eight of those in the DFT code, second variation missed by up to 0.13 meV, which was half of that crystal's measured value, and gave the wrong sign for one with a tiny anisotropy. r²SCAN has no unique form for spins that can tilt. On 60 random magnets with small cells, in the DFT code but with older PAW data and coarser k-meshes, the spin–orbit part in its multicollinear form, which we trust less, differed from the projected form's by a median of 21%, and had the other sign for 6."}, "notes": ["The anisotropy is for 0 K, and includes the dipolar energy. We haven't tested the orbital moments against measurements.", "An element's sites are numbered as they come in the structure.", "The remaining notes are on the crystal's structure and ground state.", "In our tests on five chlorides and bromides, the gap in r²SCAN with a U was up to 1.5 eV too narrow. We have tested no fluoride, whose gap may be several eV too narrow.", "r²SCAN+U can choose the wrong magnetic order, or give one to a crystal that really has none."], "caution": "Some of these results are doubtful; see the notes after them.", "values": {"anisotropy_constant_MJ_per_m3": 0.039, "anisotropy_energy_meV_per_magnetic_atom": 0.023, "easy_axis": "a", "hard_axis": "b", "direction_is_clear_of_the_known_error": false, "orbital_moments_μB": {"spins along a": {"Fe": 0.011}, "spins along c": {"Fe": 0.013}}}, "structure": {"cell": {"a": 6.206, "b": 7.67, "c": 7.715}, "sites": [["Rb", "4d", 0.4864, 0.2053, 0.25], ["Fe", "4a", 0, 0, 0], ["F", "4c", 0.0875, 0.25, 0], ["F", "4d", 0.069, 0.514, 0.25], ["F", "8e", 0.2873, 0.5568, 0.5463]], "relaxed_in": "r²SCAN+U (U = 2.5 eV on Fe)", "starting_structure": "a measured one from the Crystallography Open Database"}, "ground_state": {"method": "r²SCAN+U", "program": "dft", "energy_above_hull_meV_per_atom": 0, "magnetic_order": "antiferromagnetic"}, "notes_on_the_results": {"notes": ["In the calculated order, spins are opposed in all of the Fe–Fe pairs at 3.83 Å and in all at 3.86 Å. The real crystal's pattern can be another.", "Spin–orbit coupling is added to the collinear state by second variation. In r²SCAN the spin moments within atomic spheres are Fe ±3.94, F3 ±0.13 μB. This calculation leaves out the U, so its moments and gap differ from the ground state's. Without spin–orbit coupling, and on a rough k-mesh, the gap is about 2.4 eV.", "The easiest direction comes out as a. Spins along c cost 0.0226 meV per magnetic atom more, and along b, the hardest, 0.0238. The barrier between the first two is K = 0.0394 MJ/m³. K is less than semilocal functionals usually miss by in an insulator, so which direction is easier isn't settled.", "In meV per magnetic atom, the energy along c less that along a is made of −0.036 from spin–orbit coupling in second variation and +0.059 from the dipolar fields between the atoms (without a sample's shape). Half the change in each element's spin–orbit energy is Rb +0.006, Fe +0.010, F −0.048. That splits what two elements cause together equally between them, and would add up to the first part if second order were exact.", "Orbital moments are means over a site's atoms, projected on orthogonalised (Löwdin) atomic orbitals, in second variation, and positive where parallel to the atom's spin.", "The dipolar part is summed over the spin density of the run without spin–orbit coupling. It leaves out each atom's field on itself, taking an atom to be all the points that lie nearest to it. With touching spheres as the atoms, it would be +0.047 meV per magnetic atom, in place of +0.059.", "In its projected form, r²SCAN sees the spin density only along the direction that is being tested, so a tilt of the spins away from that direction has no exchange field. Symmetry lets the spins cant when they lie along some of these directions. The projected form leaves out the energy of that canting, which can exceed the whole anisotropy, and reverse its sign. Second variation in the multicollinear form, which includes canting but can also give an ion a false anisotropy, above all one of spin ½, would make the whole energy along c less that along a +0.119 meV per magnetic atom, in place of +0.023.", "The finest k-mesh has 144 points, with a smearing of 0.05 eV. The directions are compared by their free energies at that smearing. The PAW data and the cutoff, of 627 eV, are the defaults of the DFT code."]}, "run_times": {"this_property": ["r²SCAN single point (48 atoms, 18 k-points, spin-polarised): 24 s on 16 vCPUs (Intel Xeon).", "NumPy and SciPy, dipolar sum over the spin density: 22 s on 16 vCPUs (Intel Xeon).", "r²SCAN single point with force-theorem magnetic anisotropy, continued from the converged state, 3 runs (48 atoms, 18 k-points, spin-polarised): from 56 s to 3.9 min (144-point k-mesh for the non-self-consistent bands) on 16 vCPUs (Intel Xeon), summing to 8.2 min.", "Together these used 2.4 vCPU-hours."]}}